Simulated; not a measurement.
{"formula": "BaSm2ZnO5", "space_group": "Pnma", "property": "the electronic and static permittivities, Born charges and optical vibrations at Γ", "method": {"name": "the dielectric response, starting from the crystal as relaxed in r²SCAN", "program": "our DFT code", "run_in": "r²SCAN", "as_run": ["Our DFT code calculated the response to a field and the vibrations at Γ by perturbation theory in r²SCAN, for the relaxed crystal."], "by_quantity": ["birefringence: r²SCAN, of the electrons alone, at long wavelengths; in size", "refractive index: r²SCAN, of the electrons alone, at long wavelengths"], "in_general": "Perturbation theory gives the electronic permittivity and, except in most magnets, the Born charges. Where it can't take the ground state's functional, another stands in. Harmonic vibrations give the ions' part. Against measurements, r²SCAN's electronic permittivity was typically 5% off (HSE06's 2%), at worst 31% high or 66% low, and the top frequency 3%. Across 120 crystals, r²SCAN's static permittivity was typically 4% off below 20, and 21% above. Our DFT code gives the electrons' response and force constants. A repeat uses VASP. Our own scripts take slopes where runs give only forces or Berry phases, impose symmetry and sum rules, find the modes, and apply Gonze and Lee's formulas.", "caveats": ["Our PAW files hold the 4f electrons of Sm in the core, as those of a trivalent ion, so its 4f moments and levels are left out unless a method treats that shell by name."]}, "notes": ["Our DFT code calculated the response to a field and the vibrations at Γ by perturbation theory in r²SCAN, for the relaxed crystal."], "structure": {"cell": {"a": 12.556, "b": 5.808, "c": 7.204}, "sites": [["Ba", "4c", 0.0988, 0.25, 0.0764], ["Sm", "4c", 0.2074, 0.25, 0.6186], ["Sm", "4c", 0.4251, 0.25, 0.8989], ["Zn", "4c", 0.3498, 0.25, 0.3089], ["O", "4c", 0.4011, 0.25, 0.5676], ["O", "8d", 0.0654, 0.5065, 0.6691], ["O", "8d", 0.2247, 0.0048, 0.3532]], "relaxed_in": "r²SCAN", "starting_structure": "a measured one from the Crystallography Open Database"}, "values": {"electronic_permittivity": 4.31, "static_permittivity": 21.6, "refractive_index": 2.077, "birefringence": 0.028, "lowest_optical_vibration_at_Γ_in_cm⁻¹": 48, "highest_vibration_at_Γ_without_the_longitudinal_shift_in_cm⁻¹": 586, "highest_vibration_at_Γ_with_the_longitudinal_shift_in_cm⁻¹": 589}, "notes_on_the_results": {"notes": ["Electronic permittivity ε∞, with the ions held: 4.37 along a, 4.31 along b and 4.26 along c, with a mean of 4.31. Well below the gap and above the vibrations, the mean gives a refractive index of 2.077, and the birefringence is 0.028.", "Born charges in e, as means over directions, with their range over an element's sites: Ba +2.77, Sm +3.81 to +3.90, Zn +2.11, O −2.56 to −2.48.", "Static permittivity, with the ions free and the cell held: 20.1 along a, 25.4 along b and 19.2 along c, with a mean of 21.6. Of the 17.3 that the ions add to the mean, 2.59 comes from the vibration at 77 cm⁻¹ (kinetic energy 51% O and 38% Ba), 2.20 from that at 295 cm⁻¹ (80% O) and 2.02 from that at 205 cm⁻¹ (90% O). The lowest vibration that adds 0.1 or more is at 67 cm⁻¹ (76% Ba and 20% Sm), and adds 0.40. The polar vibrations' mean frequency, weighted by what each adds and taken over inverse squares, is 126 cm⁻¹.", "Optical vibrations at Γ, without the longitudinal shift, run from 48 to 586 cm⁻¹, and number 105. The lowest one's kinetic energy is 47% Sm, 25% Ba and 21% O, and the highest one's 99% O. With the field that a long polar wave brings, the highest frequency in any direction is 589 cm⁻¹."]}, "run_times": {"this_calculation": ["Our DFT code, r²SCAN DFPT Γ-point phonons, permittivity and Born charges with their ground state (36 atoms, 16 k-points, 72-point k-mesh for the field's response in a reduced basis): 15 min on 16 vCPUs (AMD EPYC)."]}}